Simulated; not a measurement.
{"series": "cyclo[CH(O)CHCH2CH2CHCH]* → cyclo[CH(O)CHCH2CHCHCH]* + H*, on the clean faces of conductors", "what_changes": "the face", "about": "These values are gathered from the members' own records, and the series may have further members that aren't given here. A pair of members is compared in the methods that have both. The methods disagree on it if two put it in opposite orders, each by more than any stated margin, and it's otherwise too close to tell if one is within that margin. Signs are counted likewise. A percentage is null where the mean size is within the margin. Agreement between methods doesn't show that they're right.", "quantities": [{"quantity": "the reaction's energy, in eV", "methods_and_checks": ["Plane-wave PAW DFT. rev-vdW-DF2 made the structures and vibrations, from starts that learned potentials proposed, and r²SCAN+rVV10, optB88-vdW and RPBE are single points on those structures. optB88-vdW is close kin to rev-vdW-DF2, so their agreement shows little, and RPBE has no dispersion, so it binds large fragments too weakly. A star marks what is adsorbed. Each fragment is alone in its cell on a clean face, where a film that grows is crowded and rough. Energies are electronic, with no zero-point energy unless they say so. Against 9 binding energies of H, O and small molecules on Ru, Rh and Ir, derived from measurements, the mean absolute error was 0.33 eV (29% of the mean size) in rev-vdW-DF2, 0.49 (43%) in r²SCAN+rVV10, 0.33 (29%) in optB88-vdW and 0.29 (25%) in RPBE. In rev-vdW-DF2, all of them were too strong. RPBE's error is mostly that of NH₃ and two alkanes, which it binds too weakly or not at all. In rev-vdW-DF2, 7 differences between them of over 0.2 eV (0.61 on average) were 25% off, and 100% had the right sign. So rev-vdW-DF2 missed our pass mark (0.2 eV and 25%, with differences under 50% off and 85% right in sign). Trends between faces are barely tested. No measured case had a halogen, a precursor or a large ligand, or was on Mo or a compound."], "members": [{"member": "Ir(111)", "rev-vdW-DF2": -0.71, "r²SCAN+rVV10": -0.79, "optB88-vdW": -0.64, "RPBE": -0.56}, {"member": "Ir(211)", "rev-vdW-DF2": -0.76, "r²SCAN+rVV10": -0.89, "optB88-vdW": -0.65, "RPBE": -0.42}, {"member": "Rh(211)", "rev-vdW-DF2": -0.55, "r²SCAN+rVV10": -0.61, "optB88-vdW": -0.49, "RPBE": -0.41}], "agreement": {"margin": 0.05, "all methods but RPBE": {"on_each_member's_sign": {"agree": 3, "disagree": 0}, "on_each_pair's_order": {"agree": 2, "disagree": 0, "too_close_to_tell": 1}}, "all methods": {"on_each_member's_sign": {"agree": 3, "disagree": 0}, "on_each_pair's_order": {"agree": 1, "disagree": 1, "too_close_to_tell": 1}}, "r²SCAN+rVV10 against rev-vdW-DF2": {"on_each_member's_sign": {"agree": 3, "disagree": 0}, "on_each_pair's_order": {"agree": 2, "disagree": 0, "too_close_to_tell": 1}, "mean_difference": -0.09, "mean_absolute_difference_as_percent_of_the_mean_size": 13.4, "mean_absolute_difference_in_changes_between_members_as_percent_of_their_mean_size": 33.3}, "optB88-vdW against rev-vdW-DF2": {"on_each_member's_sign": {"agree": 3, "disagree": 0}, "on_each_pair's_order": {"agree": 2, "disagree": 0, "too_close_to_tell": 1}, "mean_difference": 0.08, "mean_absolute_difference_as_percent_of_the_mean_size": 11.9, "mean_absolute_difference_in_changes_between_members_as_percent_of_their_mean_size": 23.8}, "RPBE against rev-vdW-DF2": {"on_each_member's_sign": {"agree": 3, "disagree": 0}, "on_each_pair's_order": {"agree": 1, "disagree": 0, "too_close_to_tell": 2}, "mean_difference": 0.21, "mean_absolute_difference_as_percent_of_the_mean_size": 31.2, "mean_absolute_difference_in_changes_between_members_as_percent_of_their_mean_size": 95.2}}}, {"quantity": "the barrier, as the rise from the reactants to the highest of them, the top and the products, in eV", "methods_and_checks": ["Plane-wave PAW DFT. rev-vdW-DF2 made the structures and vibrations, from starts that learned potentials proposed, and r²SCAN+rVV10, optB88-vdW and RPBE are single points on those structures. optB88-vdW is close kin to rev-vdW-DF2, so their agreement shows little, and RPBE has no dispersion, so it binds large fragments too weakly. A star marks what is adsorbed. Each fragment is alone in its cell on a clean face, where a film that grows is crowded and rough. Energies are electronic, with no zero-point energy unless they say so. Against 15 barriers of small molecules on Ru, Rh, Ir and NiAl, derived from measurements (three are those of functionals that match molecular beams, one of them RPBE), the mean absolute error was 0.41 eV (46% of the mean size) in rev-vdW-DF2, 0.50 (55%) in r²SCAN+rVV10, 0.35 (39%) in optB88-vdW and 0.16 (18%) in RPBE. On average rev-vdW-DF2 put the 7 from the gas 0.56 eV (77%) too low, the 5 splittings on the surface 0.29 eV (31%) too low and the 3 recombinations 0.28 eV (22%) too high. In rev-vdW-DF2, 29 differences between them of over 0.2 eV (0.87 on average) were 58% off, and 86% had the right sign. So rev-vdW-DF2 missed our pass mark (0.2 eV and 25%, with differences under 50% off and 85% right in sign). RPBE met it. Trends between faces are barely tested. No measured case had a halogen, a precursor or a large ligand, or was on Mo or a silicide."], "members": [{"member": "Ir(111)", "rev-vdW-DF2": 0.24, "r²SCAN+rVV10": 0.2, "optB88-vdW": 0.34, "RPBE": 0.36}, {"member": "Ir(211)", "rev-vdW-DF2": 0.24, "r²SCAN+rVV10": 0.16, "optB88-vdW": 0.36, "RPBE": 0.5}, {"member": "Rh(211)", "rev-vdW-DF2": 0.26, "r²SCAN+rVV10": 0.15, "optB88-vdW": 0.37, "RPBE": 0.66}], "agreement": {"margin": 0.05, "all methods but RPBE": {"on_each_member's_sign": {"agree": 3, "disagree": 0}, "on_each_pair's_order": {"agree": 0, "disagree": 0, "too_close_to_tell": 3}}, "all methods": {"on_each_member's_sign": {"agree": 3, "disagree": 0}, "on_each_pair's_order": {"agree": 0, "disagree": 0, "too_close_to_tell": 3}}, "r²SCAN+rVV10 against rev-vdW-DF2": {"on_each_member's_sign": {"agree": 3, "disagree": 0}, "on_each_pair's_order": {"agree": 0, "disagree": 0, "too_close_to_tell": 3}, "mean_difference": -0.0767, "mean_absolute_difference_as_percent_of_the_mean_size": 31.1, "mean_absolute_difference_in_changes_between_members_as_percent_of_their_mean_size": null}, "optB88-vdW against rev-vdW-DF2": {"on_each_member's_sign": {"agree": 3, "disagree": 0}, "on_each_pair's_order": {"agree": 0, "disagree": 0, "too_close_to_tell": 3}, "mean_difference": 0.11, "mean_absolute_difference_as_percent_of_the_mean_size": 44.6, "mean_absolute_difference_in_changes_between_members_as_percent_of_their_mean_size": null}, "RPBE against rev-vdW-DF2": {"on_each_member's_sign": {"agree": 3, "disagree": 0}, "on_each_pair's_order": {"agree": 0, "disagree": 0, "too_close_to_tell": 3}, "mean_difference": 0.26, "mean_absolute_difference_as_percent_of_the_mean_size": 105.4, "mean_absolute_difference_in_changes_between_members_as_percent_of_their_mean_size": null}}}]}